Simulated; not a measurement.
{"formula": "Zr3Ni2Pd2Sb4", "space_group": "Pm", "property": "orbital make-up of the electronic states", "method": {"name": "r²SCAN, with Löwdin's projections of the states", "program": "our DFT code", "known_error": "In our tests on 61 crystals, our DFT code and VASP agreed within 0.05 eV on a centre and 1 point on a share nine times in ten, but another choice of orbitals often changes a share by 10 to 60% of itself, and typically moves a centre by 0.1 eV, or by 0.3 for an early metal's d and 0.7 for a metal's p."}, "notes": ["Our DFT code projects the states on free atoms' orbitals, made orthogonal by Löwdin's method, and our own script averages over energy, so counts and shares are approximate.", "A shell's centre is the mean energy of the middle 80% of its filled states, over all its element's atoms, and its marks are the means around their 10% and 90% points. Its count includes its share of the bonds, so a formally empty shell has one too.", "Energies are from the Fermi level, and states are counted down to −12 eV, or −17 for Zr 4d, Sb 5s and Sb 5p. A shell may have gaps between its marks, so its centre is a mean and needn't be a level. Weight in a distant band can pull a mark far out, and the centre too.", "Densities of states are of both spins, and are converged to about 5%, except beside narrow peaks and in dips. Those at the Fermi level are averaged over about 0.1 eV, so beside a steep edge they take in its tail.", "The rest of the states lies in shells that aren't named, such as most elements' outer s, or in no orbital, as between the atoms. Most metals' empty p shells aren't projected on, so their neighbours' counts and shares take in part of that weight.", "These states are calculated without spin–orbit coupling, which would split Sb 5p."], "structure": {"cell": {"a": 6.915, "b": 4.145, "c": 7.688, "beta": 90.27}, "sites": [["Zr", "1a", 0, 0, 0], ["Zr", "1a", 0.477, 0, 0.9081], ["Zr", "1b", 0.5398, 0.5, 0.4968], ["Ni", "1a", 0.4023, 0, 0.2594], ["Ni", "1b", 0.623, 0.5, 0.1438], ["Pd", "1a", 0.8624, 0, 0.6337], ["Pd", "1b", 0.1738, 0.5, 0.7726], ["Sb", "1a", 0.2512, 0, 0.5667], ["Sb", "1a", 0.7736, 0, 0.3017], ["Sb", "1b", 0.2551, 0.5, 0.128], ["Sb", "1b", 0.7614, 0.5, 0.8313]], "relaxed_in": "r²SCAN", "starting_structure": "a calculated one from the Open Quantum Materials Database"}, "values": {"filled_shells": {"Zr 4d": {"electrons_per_atom": 3.1, "centre_eV": -2.6, "lower_mark_eV": -6.6, "upper_mark_eV": -0.7}, "Ni 3d": {"electrons_per_atom": 8.9, "centre_eV": -2.22, "lower_mark_eV": -3.7, "upper_mark_eV": -1.0}, "Pd 4d": {"electrons_per_atom": 9.3, "centre_eV": -3.57, "lower_mark_eV": -5.1, "upper_mark_eV": -1.9}, "Sb 5s": {"electrons_per_atom": 1.5, "centre_eV": -10.35, "lower_mark_eV": -11.3, "upper_mark_eV": -6.3}, "Sb 5p": {"electrons_per_atom": 3.6, "centre_eV": -3.77, "lower_mark_eV": -5.8, "upper_mark_eV": -1.2}}, "states_at_the_fermi_level_per_eV_per_atom": 0.29, "mean_states_per_eV_per_atom_in_ranges_from_the_fermi_level": {"−1.5 to 0 eV": 0.61, "−0.3 to 0 eV": 0.19, "0 to 0.3 eV": 0.53, "0 to 1.5 eV": 0.58}, "shares_at_the_fermi_level_percent": {"Zr 4d": 50, "Ni 3d": 19, "Sb 5p": 15, "Pd 4d": 8, "Sb 5s": 2, "the rest": 5}, "states_at_the_fermi_level_per_eV_per_atom_of_its_element": {"Zr 4d": 0.53, "Ni 3d": 0.31, "Pd 4d": 0.13, "Sb 5s": 0.012, "Sb 5p": 0.12}}, "ground_state": {"method": "r²SCAN", "program": "our DFT code", "energy_above_hull_meV_per_atom": 108, "magnetic_order": "none"}, "notes_on_the_results": {"notes": ["Within 1.5 eV of the Fermi level the density of states, per eV and atom and averaged over about 0.1 eV, is highest (1.20) at −0.75 eV. It stays above half of that from −1.03 to −0.58 eV. Within 1.5 eV of the Fermi level it is lowest (0.18) at −0.30 eV."]}, "run_times": {"this_property": ["Our DFT code, r²SCAN single point with density of states (11 atoms, 225 k-points, 1,440-point k-mesh for the density of states): 2.3 min on 16 vCPUs (AMD EPYC)."]}}